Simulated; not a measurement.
{"film": "amorphous Ga–Zn oxide (Ga:Zn = 1:5)", "defect": "two H in an oxygen vacancy", "method": "Plane-wave PAW DFT in VASP 6.6.1, with the potentials In_d, Ga_d_GW, Zn, O and H, at 450 eV, in a periodic amorphous cell of about 72 metal atoms, made self-consistent at the one k-point (¼, ¼, ¼). Each run begins with a rough one in PBEsol, which in a charged cell gives a BRMIX warning, as it starts from neutral atoms. Every run is a single point at a structure that r²SCAN relaxed in our DFT code, in a cell that a learned potential had quenched. A defect's structure is a minimum from a search about one site. It needn't be the lowest there, nor its charge the stable one. The cell has one defect for about 100 O, and a uniform background cancels any charge. Its O are matched to the perfect film's by the least movement, which also names any vacant site, and a distance from the defect is from the nearest of that site and its H. r²SCAN and LAK are meta-GGAs, and HSE06 is a screened hybrid. A quadrupole coupling, as NMR sees it, is C_Q = eQV_zz/h, where V_zz is the largest principal value in size of the electric field gradient at the nucleus, with the atoms at rest and no spin. η is that tensor's asymmetry, from 0 to 1, and near 1 the sign of C_Q means little. Q is 2.85783 for ²H, −25.58 for ¹⁷O, 772 for ¹¹⁵In, 107 for ⁷¹Ga and 122 for ⁶⁷Zn, in mb (Pyykkö, Mol. Phys. 116, 1328, 2018), the last good to 8%. The cores are frozen, so their polarisation is left out. The atoms described are any H, any hydroxyl's O, the nearest metal to any H on metal and, where electrons are trapped, the nearby metal or pair of metals whose spheres gain most s electrons in r²SCAN. Beside an H, those must also match the metals that hold the electrons in our DFT code. If that leaves no O or no metal, the most changed one is added, which is that within 4 Å whose 1s level the defect moves most, up or down. In, Ga and Zn count as bonded to O within 2.65, 2.35 and 2.5 Å, and to H within 2.45, 2.2 and 2.25, and H to O within 1.3.", "film's_making": "The film is modelled by 7 cubic, periodic and stoichiometric cells of 150 atoms, with no surface and no hydrogen of their own. A learned potential cooled each from a melt, at 30 K/ps from 1,900 to 700 K, at no pressure. Most compositions were cooled more slowly, but those like this one then tend to crystallise. 1 more of this film's cells was dropped for beginning to crystallise. r²SCAN relaxed the cells to zero pressure, though a cube keeps a shear stress of about 1 GPa, and aged them: it put a vacancy (neutral, and +2) or a proton at each O, or a hydride beside each metal atom, relaxed, undid that and relaxed again, and kept any form that was over 0.04 eV lower with no O–O or metal–metal bond. A wider search can still find lower ones. A sputtered or ALD film isn't made so, and its structure may differ.", "known_errors": "Against PySCF's r²SCAN with all electrons in 11 small molecules, the gradients at In, Ga and Zn were on average 10 to 12% too small with the usual potentials, and 2 to 4% with semicore ones, which free the next s and p shells. With either they were about 4% too small at O, and 3% too large at H. In four cells of amorphous InGaZnO₄, semicore potentials raised In's by 10%, Ga's by 9% and Zn's by 4%. No value here is corrected for that. In five defects' cells with the usual potentials, a cutoff of 600 eV or four k-points moved an element's in r²SCAN by under 1% on average. No larger cell was tried, and no second code has repeated a film.", "lab_check": "Against seven measured couplings of Zn, Ga and O in crystalline oxides and hydroxides, r²SCAN's median miss was 20%, which misses our bar of 15%, LAK's 20% and HSE06's 18%. r²SCAN's were 20 to 26% too small at three Ga, 43% at the one Zn, and up to 17% too large at three O. With semicore potentials, which we tried afterwards, its median miss was 18%. We found none at In or H, or in a film.", "series": "Quadrupole couplings: pairs of H in oxygen vacancies in amorphous Ga–Zn oxide (Ga:Zn = 1:5)", "cell": {"name": "cell 2, site 108", "atoms_with_no_defect": "Ga12 Zn60 O78", "side_Å": 12.43, "film's_density_g/cm³": 5.27}, "charge": "+2", "hydrogen_is": "one H on metal and a hydroxyl", "metals_about_the_vacant_site_in_the_perfect_film": "Zn4", "atoms_within_4_Å_of_the_defect_or_described_below,_by_their_numbers_in_this_cell,_xyz_in_Å": "the vacant site: -0.47 -0.21 0.57; H 149: 0.00 0.00 0.00; H 150: 1.27 -0.59 -2.50; O 132: 1.03 0.33 -2.69; Zn 69: 1.66 -0.27 0.03; Zn 43: -0.57 0.77 -1.49; O 90: 2.24 -1.86 -1.18; Zn 16: -1.45 -1.95 -0.20; Zn 50: 0.45 0.34 -4.66; Zn 53: 3.08 1.15 -2.40; O 142: 0.09 -2.79 -3.23; O 77: -1.80 -0.90 -1.76; Zn 58: 3.52 -2.15 -2.81; Zn 20: -1.06 -1.62 2.88; O 108: -2.30 -2.14 1.51; O 116: 4.14 -0.32 -2.97; Zn 56: 1.10 -3.40 -1.70; O 117: 2.28 -0.19 1.96; O 135: 1.92 -0.46 -5.55; Ga 5: -1.52 -1.90 -3.31; O 93: 3.01 1.12 -0.28; O 148: -0.60 2.64 -1.87; O 81: -0.23 -3.41 -0.24; O 86: -1.30 -0.66 -4.72; O 100: -3.88 0.16 0.15; O 146: 0.58 -2.51 2.93; Zn 25: 3.72 0.05 -4.93; O 127: -1.38 3.36 0.77; O 125: 3.32 -2.86 -4.61; Zn 14: 0.95 -3.56 1.35; O 123: 0.26 2.14 3.39; Zn 27: 2.00 1.46 2.89; Zn 13: 0.84 3.18 -3.01; Zn 63: -4.09 -1.25 1.35; O 126: 0.25 2.28 -4.86; Ga 8: 2.07 -2.22 -5.92; Zn 68: 0.36 3.51 1.68; O 89: 2.73 3.03 -2.14; Zn 17: -1.30 1.25 4.12; Zn 44: 3.70 -2.53 -0.03; O 114: -1.67 -0.63 4.36", "nuclei": [{"nucleus": "²H of atom 149", "is": "an H on metal", "neighbours_(and_how_many_O_each_metal_has)": "Zn at 1.68 Å (3 O), Zn at 1.77 Å (3 O); nearest O at 2.67 and 2.90 Å", "C_Q_MHz": {"r²SCAN": 0.044, "LAK": 0.045, "HSE06": 0.046}, "η": {"r²SCAN": 0.66, "LAK": 0.66, "HSE06": 0.67}}, {"nucleus": "²H of atom 150", "is": "a hydroxyl's H", "neighbours_(and_how_many_O_each_metal_has)": "nearest O at 0.975 and 2.07 Å; its O has Zn at 2.05 Å (4 O), Zn at 2.06 Å (3 O), Zn at 2.22 Å (4 O)", "C_Q_MHz": {"r²SCAN": 0.268, "LAK": 0.267, "HSE06": 0.269}, "η": {"r²SCAN": 0.03, "LAK": 0.03, "HSE06": 0.03}}, {"nucleus": "¹⁷O of atom 132", "is": "a hydroxyl's O", "neighbours_(and_how_many_O_each_metal_has)": "Zn at 2.05 Å (4 O), Zn at 2.06 Å (3 O), Zn at 2.22 Å (4 O); H at 0.975 Å", "from_the_defect_Å": 0.98, "in_the_perfect_film": "Zn at 1.91 Å (4 O), Zn at 1.98 Å (4 O), Zn at 2.02 Å (4 O), Zn at 2.04 Å (4 O)", "moved_from_there_Å": 0.38, "in_the_perfect_film_in_r²SCAN": {"C_Q_MHz": 2.11, "η": 0.38}, "C_Q_MHz": {"r²SCAN": -5.53, "LAK": -5.86, "HSE06": -5.58}, "η": {"r²SCAN": 0.16, "LAK": 0.15, "HSE06": 0.15}}, {"nucleus": "⁶⁷Zn of atom 69", "is": "the nearest metal to an H on metal", "neighbours": "O at 1.96, 2.03 and 2.08 Å; H at 1.68 Å; nearest metal Zn at 2.81 Å", "from_the_defect_Å": 1.68, "in_the_perfect_film": "O at 1.82, 1.92 and 1.93 Å; nearest metal Zn at 2.90 Å", "moved_from_there_Å": 1.0, "in_the_perfect_film_in_r²SCAN": {"C_Q_MHz": 53.8, "η": 0.54}, "C_Q_MHz": {"r²SCAN": -13.1, "LAK": -13.4, "HSE06": -13.7}, "η": {"r²SCAN": 0.92, "LAK": 0.93, "HSE06": 0.88}}], "other_atoms_within_4_Å": {"columns": "the atom (and its neighbours), its distance from the defect in Å, C_Q in MHz in the perfect film in r²SCAN, the same here in r²SCAN, LAK and HSE06, and η here in r²SCAN", "rows": ["Zn 43 (3 O and 1 H, was 4 O) 1.77 -19.5 -21.7 -22.0 -22.9 0.15", "O 90 (Zn4) 2.07 1.58 -3.48 -3.39 -3.53 0.45", "Zn 16 (3 O, was 4 O) 2.14 22.2 50.7 51.6 51.2 0.22", "Zn 50 (4 O) 2.49 -13.8 -15.4 -15.5 -16.0 0.84", "Zn 53 (4 O) 2.51 -21.3 -34.5 -35.0 -36.1 0.40", "O 142 (GaZn2) 2.60 4.71 4.33 3.99 4.53 0.47", "O 77 (GaZn3) 2.67 -2.34 2.41 2.38 2.47 0.46", "Zn 58 (4 O) 2.75 21.8 23.1 23.4 23.5 0.52", "Zn 20 (3 O, was 4 O) 2.76 20.4 57.2 58.1 57.7 0.14", "O 108 (Zn4) 2.81 -1.63 2.68 2.65 2.72 0.35", "O 116 (Zn4) 2.91 -1.80 3.24 3.06 3.35 0.50", "Zn 56 (4 O) 2.92 7.6 -5.4 -5.6 -5.8 1.00", "O 117 (Zn4) 3.01 -1.91 -2.51 -2.45 -2.53 0.80", "O 135 (GaZn2) 3.12 4.15 3.98 3.57 4.17 0.56", "Ga 5 (4 O) 3.18 10.4 8.8 8.7 9.3 0.67", "O 93 (GaZn3) 3.22 -2.90 -2.79 -2.65 -2.92 0.65", "O 148 (GaZn2) 3.29 4.92 5.85 5.49 6.05 0.40", "O 81 (Zn4) 3.31 1.60 1.94 1.96 1.94 0.66", "O 86 (GaZn3) 3.40 1.38 -1.47 -1.44 -1.53 0.81", "O 100 (Zn3) 3.45 3.07 3.17 2.88 3.29 0.27", "O 146 (Zn4) 3.46 1.54 1.81 1.73 1.87 0.80", "Zn 25 (4 O) 3.51 -12.5 14.2 14.6 14.6 0.71", "O 127 (Ga2Zn) 3.69 5.32 5.12 4.75 5.32 0.82", "O 125 (GaZn2) 3.71 5.79 6.09 5.80 6.19 0.63", "Zn 14 (4 O) 3.72 21.9 20.8 21.2 21.0 0.73", "O 123 (Zn4) 3.74 -2.67 -3.26 -3.05 -3.39 0.60", "Zn 27 (3 O) 3.78 51.9 51.9 52.9 52.7 0.18", "Zn 13 (4 O) 3.84 -20.7 30.4 30.8 30.5 0.92", "Zn 63 (4 O) 3.84 22.6 -26.1 -26.2 -27.6 0.69", "O 126 (GaZn3) 3.86 2.95 -2.46 -2.30 -2.60 0.92", "Ga 8 (4 O) 3.86 -19.8 -16.5 -16.5 -17.1 0.86", "Zn 68 (4 O) 3.91 21.0 20.5 20.8 20.7 0.61", "O 89 (GaZn3, was GaZn2) 3.92 4.85 -1.80 -1.72 1.85 0.93", "Zn 17 (4 O) 3.93 24.8 30.5 31.0 31.1 0.25", "Zn 44 (4 O) 3.97 23.4 18.8 19.2 19.1 0.48", "O 114 (Zn4) 4.00 -2.03 1.38 1.24 1.46 0.54"]}, "run_times": ["r²SCAN ground state, with core levels and field gradients, in VASP, 2 runs (150 to 151 atoms): 451 to 541 s each on 16 vCPUs (AMD EPYC).", "LAK ground state, with core levels and field gradients, in VASP (151 atoms): 475 s on 16 vCPUs (Intel Xeon).", "HSE06 ground state, with core levels and field gradients, in VASP (151 atoms): 2,579 s on 16 vCPUs (Intel Xeon)."]}